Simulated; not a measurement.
{"film": "amorphous In–Zn oxide (In:Zn = 1:1)", "defect": "an oxygen vacancy", "method": "Plane-wave PAW DFT in VASP 6.6.1, with the potentials In_d, Ga_d_GW, Zn, O and H, at 450 eV, in a periodic amorphous cell of about 72 metal atoms, made self-consistent at the one k-point (¼, ¼, ¼). Each run begins with a rough one in PBEsol, which in a charged cell gives a BRMIX warning, as it starts from neutral atoms. Every run is a single point at a structure that r²SCAN relaxed in our DFT code, in a cell that a learned potential had quenched. A defect's structure is a minimum from a search about one site. It needn't be the lowest there, nor its charge the stable one. The cell has one defect for about 100 O, and a uniform background cancels any charge. Its O are matched to the perfect film's by the least movement, which also names any vacant site, and a distance from the defect is from the nearest of that site and its H. r²SCAN and LAK are meta-GGAs, and HSE06 is a screened hybrid. A hyperfine coupling, as ESR or ENDOR sees it, is between the cell's one unpaired electron and a nucleus, with the atoms at rest, scalar relativity and no spin–orbit coupling. It has an isotropic (Fermi contact) part and a dipolar one, and its principal values include both. The core's polarisation is included for O, and left out for the metals. The nuclear g-factors are 5.586 for ¹H, −0.758 for ¹⁷O, 1.231 for ¹¹⁵In, 1.344 for ⁶⁹Ga and 0.350 for ⁶⁷Zn, from PySCF's table. An atom's spin is that within its own sphere, so the atoms' spins add up to less than one, and H's small sphere holds only about 37% of a neutral H atom's. The spread is the share of the atoms over which the spin lies, by the participation ratio of their spins' sizes. The pattern's standard deviation is that in field of all the ESR lines together, resolved splittings included, from the couplings of all the cell's In, Ga and H, taken as those isotopes, over all directions, at a g of 2 and in a much greater field. It isn't one line's width, and where one nucleus gives most of it, ESR may see separate lines. In, Ga and Zn count as bonded to O within 2.65, 2.35 and 2.5 Å, and to H within 2.45, 2.2 and 2.25, and H to O within 1.3.", "film's_making": "The film is modelled by 7 cubic, periodic and stoichiometric cells of 162 atoms, with no surface and no hydrogen of their own. A learned potential cooled each from a melt, at 10 K/ps from 1,900 to 700 K, at no pressure. 5 more of this film's cells were dropped for beginning to crystallise. r²SCAN relaxed the cells to zero pressure, though a cube keeps a shear stress of about 1 GPa, and aged them: it put a vacancy (neutral, and +2) or a proton at each O, or a hydride beside each metal atom, relaxed, undid that and relaxed again, and kept any form that was over 0.04 eV lower with no O–O or metal–metal bond. A wider search can still find lower ones. A sputtered or ALD film isn't made so, and its structure may differ.", "known_errors": "Such a form is almost never the stable one, and many sites have none. Of about 2,100, 99% lay over the mean of the two neighbouring charges in HSE06, and a neutral H atom by 1.7 to 3.2 eV. In eight small radicals in r²SCAN, each element's largest principal values were on average within 3% of those of PySCF with all electrons. In another, whose spin lies in a p orbital of O, r²SCAN's isotropic part there was 50% too large, and HSE06's 4%. At a Zn with spin in its d shell, the core's term that is left out can exceed the isotropic coupling. In six defects' cells in r²SCAN, four k-points moved the largest isotropic coupling by at most 3%, though in three the gap closed, so a larger cell, which wasn't tried, might not hold the electron so. LAK's and HSE06's values are at r²SCAN's structure, and would differ at their own. No second code has repeated a film.", "lab_check": "Against the largest principal values at ten nuclei, of interstitial Zn in ZnSe, H in CaF₂, muonium in MgO and the radicals ZnH, GaO and InO, HSE06's median miss was 5%, with eight within 30%, which passes our bars of 15% and three quarters. r²SCAN's was 5%, and LAK's 6%. But the only Ga and In among them, in GaO and InO, were 46 and 68% too small in HSE06, 30 and 44% in r²SCAN, and 10 and 12% in LAK. We found no measured coupling of a vacancy, or in a film.", "series": "Hyperfine couplings: oxygen vacancies in amorphous In–Zn oxide (In:Zn = 1:1)", "cell": {"name": "cell 5, site 105", "atoms_with_no_defect": "In36 Zn36 O90", "side_Å": 12.79, "film's_density_g/cm³": 6.32}, "charge": "+1", "metals_about_the_vacant_site_in_the_perfect_film": "InZn2", "atoms_within_4_Å_of_the_defect_or_described_below,_by_their_numbers_in_this_cell,_xyz_in_Å": "the vacant site: 0.00 0.00 0.00; Zn 69: -1.44 -0.48 -0.96; In 20: -0.51 -1.00 1.63; Zn 54: 0.79 2.16 0.48; O 92: 0.82 1.00 2.00; O 146: -1.47 1.14 -1.91; O 128: 1.89 -2.22 -0.84; O 80: -3.25 -0.52 -0.05; O 107: -1.89 -2.15 -1.74; O 129: -0.71 3.29 0.00; Zn 48: 3.21 -0.99 -0.36; O 157: 0.78 -2.54 2.15; Zn 39: -2.35 2.48 -0.74; O 118: 2.14 2.81 -0.80; Zn 61: -0.22 1.43 -3.34; O 142: -1.08 -0.36 3.48; O 115: 3.55 0.44 0.88; O 79: -2.05 -2.71 1.66; Zn 45: 1.74 -3.30 0.71; In 5: -3.36 -2.65 -0.09; In 15: 2.90 0.81 2.82", "electrons": "one more than O²⁻, OH⁻, H⁻ and H₂ need", "spin's_spread": {"r²SCAN": 0.051, "LAK": 0.048, "HSE06": 0.041}, "atom_with_the_most_spin_in_its_sphere": {"r²SCAN": "In 20", "LAK": "In 20", "HSE06": "In 20"}, "nuclei,_which_are_any_H_and_the_atoms_with_the_most_spin_or_contact_density": [{"nucleus": "¹¹⁵In of atom 20", "neighbours": "O at 2.04, 2.07, 2.30 and 2.43 Å; nearest metal Zn at 2.80 Å", "from_the_defect_Å": 1.98, "in_the_perfect_film": "O at 2.03, 2.03, 2.06, 2.31 and 2.54 Å; nearest metal Zn at 3.12 Å", "moved_from_there_Å": 0.18, "spin_in_s,_p_and_d": {"r²SCAN": "0.101 0.086 0.003", "LAK": "0.111 0.097 -0.001", "HSE06": "0.125 0.091 0.004"}, "isotropic_coupling_MHz": {"r²SCAN": 3061, "LAK": 3148, "HSE06": 3464}, "principal_values_MHz": {"r²SCAN": [2970, 2976, 3237], "LAK": [3050, 3057, 3338], "HSE06": [3362, 3368, 3662]}}, {"nucleus": "⁶⁷Zn of atom 69", "neighbours": "O at 1.87, 1.90 and 2.03 Å; nearest metal In at 2.80 Å", "from_the_defect_Å": 1.8, "in_the_perfect_film": "O at 1.87, 1.90, 1.92 and 2.11 Å; nearest metal Zn at 2.93 Å", "moved_from_there_Å": 0.2, "spin_in_s,_p_and_d": {"r²SCAN": "0.025 0.043 0.018", "LAK": "0.026 0.046 0.016", "HSE06": "0.028 0.046 0.015"}, "isotropic_coupling_MHz": {"r²SCAN": 108, "LAK": 107, "HSE06": 116}, "principal_values_MHz": {"r²SCAN": [96, 101, 127], "LAK": [95, 99, 128], "HSE06": [104, 108, 136]}}, {"nucleus": "¹⁷O of atom 92", "neighbours_(and_how_many_O_each_metal_has)": "Zn at 1.91 Å (3 O), In at 2.24 Å (6 O), In at 2.26 Å (5 O), In at 2.43 Å (4 O)", "from_the_defect_Å": 2.39, "in_the_perfect_film": "Zn at 2.03 Å (4 O), In at 2.12 Å (6 O), In at 2.12 Å (5 O), In at 2.54 Å (5 O)", "moved_from_there_Å": 0.32, "spin_in_s,_p_and_d": {"r²SCAN": "0.006 0.058 0.000", "LAK": "0.006 0.062 0.000", "HSE06": "0.006 0.058 0.000"}, "isotropic_coupling_MHz": {"r²SCAN": -49.0, "LAK": -51.8, "HSE06": -51.2}, "principal_values_MHz": {"r²SCAN": [-37.9, -37.9, -71.1], "LAK": [-40.9, -41.1, -73.5], "HSE06": [-39.7, -39.8, -74.0]}}, {"nucleus": "¹⁷O of atom 79", "neighbours_(and_how_many_O_each_metal_has)": "Zn at 1.96 Å (4 O), Zn at 2.08 Å (4 O), In at 2.19 Å (6 O), In at 2.30 Å (4 O)", "from_the_defect_Å": 3.78, "in_the_perfect_film": "Zn at 1.98 Å (4 O), Zn at 2.10 Å (4 O), In at 2.20 Å (6 O), In at 2.31 Å (5 O)", "moved_from_there_Å": 0.11, "spin_in_s,_p_and_d": {"r²SCAN": "0.004 0.052 0.000", "LAK": "0.004 0.052 0.000", "HSE06": "0.004 0.052 0.000"}, "isotropic_coupling_MHz": {"r²SCAN": -29.8, "LAK": -31.8, "HSE06": -31.8}, "principal_values_MHz": {"r²SCAN": [-19.8, -20.1, -49.7], "LAK": [-22.3, -22.7, -50.5], "HSE06": [-21.4, -21.6, -52.2]}}, {"nucleus": "¹¹⁵In of atom 15", "neighbours": "O at 2.07, 2.12, 2.24, 2.29, 2.29 and 2.42 Å; nearest metal Zn at 3.14 Å", "from_the_defect_Å": 4.12, "in_the_perfect_film": "O at 2.08, 2.12, 2.14, 2.26, 2.36 and 2.45 Å; nearest metal Zn at 3.12 Å", "moved_from_there_Å": 0.07, "spin_in_s,_p_and_d": {"r²SCAN": "0.001 0.001 0.001", "LAK": "0.001 0.001 0.001", "HSE06": "0.001 0.001 0.001"}, "isotropic_coupling_MHz": {"r²SCAN": 25.9, "LAK": 19.1, "HSE06": 22.4}, "principal_values_MHz": {"r²SCAN": [24.2, 24.2, 29.4], "LAK": [17.2, 17.3, 22.8], "HSE06": [20.6, 20.6, 25.9]}}, {"nucleus": "¹¹⁵In of atom 5", "neighbours": "O at 2.13, 2.14, 2.19, 2.19, 2.27 and 2.37 Å; nearest metal Zn at 2.87 Å", "from_the_defect_Å": 4.28, "in_the_perfect_film": "O at 2.11, 2.14, 2.20, 2.20, 2.28 and 2.40 Å; nearest metal Zn at 2.86 Å", "moved_from_there_Å": 0.06, "spin_in_s,_p_and_d": {"r²SCAN": "-0.001 -0.002 0.000", "LAK": "-0.001 -0.002 0.000", "HSE06": "-0.001 -0.001 0.000"}, "isotropic_coupling_MHz": {"r²SCAN": -20.0, "LAK": -26.9, "HSE06": -18.3}, "principal_values_MHz": {"r²SCAN": [-19.6, -20.2, -20.4], "LAK": [-26.4, -27.0, -27.3], "HSE06": [-17.9, -18.4, -18.8]}}], "ESR_pattern's_standard_deviation_mT": {"whole": {"r²SCAN": 314.4, "LAK": 323.4, "HSE06": 355.8}, "without_the_nucleus_that_adds_most": {"r²SCAN": 4.8, "LAK": 4.2, "HSE06": 3.7}}, "run_times": ["r²SCAN single point with spin, and hyperfine couplings, in VASP (161 atoms): 2,285 s on 16 vCPUs (AMD EPYC).", "LAK single point with spin, and hyperfine couplings, in VASP (161 atoms): 5,355 s on 16 vCPUs (AMD EPYC).", "HSE06 single point with spin, and hyperfine couplings, in VASP (161 atoms): 3,645 s on 32 vCPUs (AMD EPYC)."]}